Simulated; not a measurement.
{"formula": "BaLa2In2S7", "space_group": "Pbam", "property": "relaxed structure and ground state", "method": {"name": "RPBE", "program": "dft", "in_general": "The crystal is relaxed with density functional theory in a plane-wave PAW code, using RPBE, a GGA functional, with spin. DFT starts from a learned potential's guess (PET-MAD or PET-OMat) where that lies near the starting structure, and from the starting structure too where the guess goes far. A few collinear magnetic orders are tried wherever a moment survives, and the relaxation keeps the starting symmetry unless such an order lowers it. All this is at 0 K, for perfectly ordered crystals, without zero-point energy, spin–orbit coupling, a Hubbard U or long-range dispersion forces."}, "values": {"volume_Å3_per_atom": 26.11, "density_g_per_cm3": 4.61, "formation_energy_eV_per_atom": -1.481, "band_gap_eV": 1.46, "least_direct_gap_eV": 1.46, "magnetic_order": "none"}, "structure": {"cell": {"a": 11.906, "b": 12.732, "c": 4.133}, "sites": [["Ba", "2a", 0, 0, 0], ["La", "4g", 0.1183, 0.356, 0], ["In", "4h", 0.2087, 0.6218, 0.5], ["S", "2d", 0, 0.5, 0.5], ["S", "4g", 0.1388, 0.7136, 0], ["S", "4h", 0.0878, 0.1962, 0.5], ["S", "4h", 0.2154, 0.9385, 0.5]], "relaxed_in": "RPBE", "starting_structure": "a calculated one from the Open Quantum Materials Database", "before_relaxation": {"space_group": "Pbam", "cell": {"a": 11.69, "b": 12.489, "c": 4.09}, "sites": [["Ba", "2a", 0, 0, 0], ["La", "4g", 0.1188, 0.3562, 0], ["In", "4h", 0.2098, 0.622, 0.5], ["S", "2d", 0, 0.5, 0.5], ["S", "4g", 0.1402, 0.7166, 0], ["S", "4h", 0.0841, 0.1959, 0.5], ["S", "4h", 0.2139, 0.9366, 0.5]]}}, "notes_on_the_results": {"notes": ["Relaxed BaLa₂In₂S₇: space group Pbam, 24 atoms in the primitive cell, 26.11 Å³ per atom, 4.61 g/cm³", "Neighbours: Ba has 10 S (4 at 3.39, 4 at 3.41 and 2 at 4.00 Å). La has 8 S at 2.92 to 3.41 Å. In has 5 S (4 at 2.50 to 2.60 and 1 at 2.93 Å). S1 has 2 In at 2.93 Å and 4 La at 3.10 Å. S2 has 2 In at 2.52 Å (110° apart), 2 La at 3.19 and 3.41 Å and 1 Ba at 4.00 Å. S3 and S4 have 1 In at 2.50 to 2.60 Å, 2 La at 2.92 to 3.05 Å and 2 Ba at 3.39 to 3.41 Å.", "Formation energy: −1.481 eV per atom, from bcc Ba (space group Im-3m), double hcp La (space group P6_3/mmc), tetragonal In (space group I4/mmm) and orthorhombic S₈ (space group Fddd).", "Magnetism: no moments survive from a start with parallel spins.", "Band gap (RPBE): 1.46 eV, direct, at Γ."]}, "run_times": {"this_calculation": ["The learned potential PET-MAD, first guess at the structure, which DFT may not use (24 atoms): 12 s on 4 vCPUs (AMD EPYC).", "RPBE single point, 2 runs (24 atoms): 36 s (20 k-points, spin-polarised) and 37 s (84 k-points) on 4 vCPUs (Intel Xeon).", "RPBE relaxation (24 atoms, 20 k-points, 7 steps): 27 s on 4 vCPUs (AMD EPYC).", "RPBE single point with band energies (24 atoms, 20 k-points, bands at 54 k-points): 11 s on 16 vCPUs (AMD EPYC).", "RPBE single point with band energies (24 atoms, 20 k-points, bands at 4 k-points): 17 s on 4 vCPUs (Intel Xeon).", "Together these used 12 vCPU-minutes."]}}